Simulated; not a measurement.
{"formula": "Ba2Ti6O13", "space_group": "C2/m", "property": "a calculation that gave no result", "of": {"calculation": "a search for hops in a learned potential", "settings": {"ion": "O", "by": "vacancy"}}, "method": {"name": "a search for hops in a learned potential, for the crystal as relaxed in r²SCAN+U (U = 1.4 eV on Ti)", "program": "UPET 0.3.1, and the DFT code"}, "notes": ["The remaining notes are on the crystal's structure and ground state.", "r²SCAN+U can choose the wrong magnetic order, or give one to a crystal that really has none.", "A U can give moments to a compound with one d electron that really has none, as it does the metal SrVO₃, and VO₂, whose ions really pair."], "structure": {"cell": {"a": 15.175, "b": 3.954, "c": 9.088, "beta": 98.41}, "sites": [["Ba", "4i", 0.4492, 0, 0.2246], ["Ti", "4i", 0.1207, 0, 0.0991], ["Ti", "4i", 0.1689, 0, 0.4435], ["Ti", "4i", 0.2471, 0, 0.7787], ["O", "2a", 0, 0, 0], ["O", "4i", 0.0709, 0, 0.301], ["O", "4i", 0.13, 0, 0.6201], ["O", "4i", 0.1696, 0, 0.9201], ["O", "4i", 0.2358, 0, 0.2461], ["O", "4i", 0.2996, 0, 0.57], ["O", "4i", 0.3754, 0, 0.8896]], "relaxed_in": "r²SCAN+U (U = 1.4 eV on Ti)", "starting_structure": "a calculated one from the Materials Project"}, "ground_state": {"method": "r²SCAN+U", "program": "dft", "energy_above_hull_meV_per_atom": 0, "magnetic_order": "antiferromagnetic"}, "notes_on_the_results": {"notes": ["No barrier is given for O by vacancies, since the search in the learned potential failed to reach the saddle of a hop that may decide the barrier. So DFT had no sound path to calculate. The search ran in the learned potential PET-OMat, in a supercell of 84 atoms that repeats every 9.6 Å, with the crystal's lattice held. The vacancy and its saddles were then relaxed again in a cell of 252 atoms (12.8 Å), whose energies are given. The potential has no notion of charge. The vacancy is lowest at O6. It is 0.09 eV higher at O7, 0.15 eV higher at O1, 0.18 eV higher at O5 and 0.28 eV higher at O3. Energies are counted from the vacancy's lowest form. The vacancy's lowest hops are one from O3 to O2, of 2.91 Å in the ac plane, with its saddle at 0.77 eV; one from O3 to O4, of 2.70 Å in the ac plane, at 0.99 eV; one from O1 to O2, of 2.79 Å in the ac plane, at 1.19 eV; one from O7 to O4, of 2.78 Å, at 1.27 eV; one from O1 to O4, of 2.78 Å along [2 0 −1], at 1.27 eV. Of 36 candidate hops, 19 were followed to a saddle. As the potential relaxes them, without DFT, the hops that it followed to a saddle cross the crystal along b at 1.27 eV, which is at best an upper limit. That figure doesn't count as a value. Halfway along, and roughly relaxed by the potential in the smaller cell, one hop whose saddle wasn't reached lies at 1.18 eV. The search broke down there, so that is no result. Its band had its highest image at 50.01 eV when given up, which is no result either. Every barrier, place, length and energy here, but the perfect crystal's, comes from structures that the learned potential relaxed and DFT didn't. Fixed settings of the search for hops, unless a run says otherwise: BFGS relaxes the defect's forms to 0.015 eV/Å or for 150 steps, whichever comes first. Each hop is first relaxed halfway along, in up to 5 of the roomiest ways past the atoms in between. Only hops that may bear on a barrier, and a few more, get a band, by one of those ways. Another way gets one only if its middle lies below that band's top, so a lower way can be missed. A band starts with 5 to 9 images between its ends, and has springs of 1 eV/Å² and the improved tangent. FIRE moves it to 0.3 eV/Å or for 25 steps, and then, with its top image climbing and looser limits for the others, to 0.04 eV/Å or for 80 steps. A band that passes a resting place is split there. A top image that hasn't settled is then moved on its own, by BFGS. A hop is given up if its ends relax to other places, if over 0.12 eV/Å is left on its top image, or if an atom jumps over 2.2 Å between images. In a larger cell BFGS relaxes each form and saddle to 0.01 eV/Å or for 110 steps, with a saddle kept from moving along its band. Any band still running 120 minutes into the search is stopped, and so is any relaxation at 180 minutes. Within one search, any second potential only recalculates the energies, with no atom moved, and its figures aren't given here."]}, "run_times": {"this_calculation": ["The learned potential PET-OMat, relaxations and nudged elastic bands for a vacancy's hops, then single points of the smaller cell in MACE-MPA-0 (83 atoms, at least 19 paths, minima and saddles relaxed again with 251 atoms): 25 min on 16 vCPUs (AMD EPYC)."]}}